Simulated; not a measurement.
{"formula": "Y2NiRu", "space_group": "P4/mmm", "property": "relaxed structure and formation energy", "method": {"name": "r²SCAN", "program": "dft", "known_error": "On alloys and other crystals with few anions or none in our tests, it missed measured formation enthalpies by 0.05 eV per atom and volumes by 1.5% on average. Its competing phases and elements may have used any of our builds. Put on one zero, their energies agreed within 0.13 meV per atom in nine of ten, but about one magnetic run in fifty ended in another state."}, "notes": ["A learned potential took the relaxation's first steps, and DFT finished it. No distortion of lower symmetry was looked for, except any that an order of spins or orbitals brings, so the crystal may be unstable against one.", "The hull is built from a list of measured and predicted phases of these elements, in the same method. Most of those were relaxed by a learned potential and then loosely by DFT, which in a few left the potential's cell as it was.", "In our tests the cohesive energies of 22 transition metals missed by 0.4 eV per atom on average, and a compound carries its elements' errors in proportion.", "The states at the Fermi level are averaged over about 0.1 eV.", "The formation energy is relative to hcp Y (ferromagnetic in r²SCAN, unlike the real metal; the moments lower that metal by about 40 meV per Y atom), ferromagnetic fcc Ni and hcp Ru."], "structure": {"cell": {"a": 3.399, "c": 6.701}, "sites": [["Y", "2g", 0, 0, 0.2513], ["Ni", "1c", 0.5, 0.5, 0], ["Ru", "1d", 0.5, 0.5, 0.5]], "relaxed_in": "r²SCAN", "before_relaxation": {"source": "a calculated one from the Open Quantum Materials Database", "space_group": "P4/mmm", "cell": {"a": 3.401, "c": 6.774}, "sites": [["Y", "2g", 0, 0, 0.2522], ["Ni", "1c", 0.5, 0.5, 0], ["Ru", "1d", 0.5, 0.5, 0.5]]}}, "values": {"formation_energy_eV_per_atom": -0.354, "energy_above_hull_meV_per_atom": 0, "cohesive_energy_eV_per_atom": 5.15, "band_gap_eV": 0.0, "states_at_fermi_level_per_eV_per_atom": 0.37, "unenhanced_sommerfeld_coefficient_mJ_per_K2_per_mol_of_atoms": 0.88, "density_g_per_cm3": 7.24, "volume_Å3_per_atom": 19.36, "magnetic_order": "none", "dimensions_of_bonding": 3, "is_polar": false, "nearest_neighbours_Å": {"Y–Ru": 2.92, "Y–Ni": 2.93}, "neighbours": {"Y": "4 Ru at 2.92 Å, 4 Ni at 2.93 Å and 6 Y (1 at 3.33, 1 at 3.37 and 4 at 3.40 Å)", "Ni": "8 Y at 2.93 Å and 2 Ru at 3.35 Å", "Ru": "8 Y at 2.92 Å, 2 Ni at 3.35 Å and 4 Ru at 3.40 Å"}, "shortest_distances_of_other_pairs_Å": {"Ni–Ni": 3.4}, "lowest_mixture_of_other_formulas": [{"formula": "YNi", "space_group": "Pnma", "share_of_atoms": 0.429, "formation_energy_eV_per_atom": -0.374, "structure_is_from": "the Materials Project"}, {"formula": "Y3Ru2", "space_group": "I4/mmm", "share_of_atoms": 0.357, "formation_energy_eV_per_atom": -0.331, "structure_is_by_analogy": true}, {"formula": "Y2NiRu3", "space_group": "R-3m", "share_of_atoms": 0.214, "formation_energy_eV_per_atom": -0.343, "structure_is_from": "the Materials Project"}], "energy_above_that_mixture_meV_per_atom": -1}, "notes_on_the_results": {"notes": ["Another structure of this formula, one from the Materials Project in space group Fm-3m, lies 13 meV per atom above the crystal.", "The relaxed crystal is itself among the listed phases, one from OQMD.", "No lower state came from starting with parallel or opposed spins. The first, coarse run had moments, which died in the relaxation."]}, "run_times": {"relaxation_and_ground_state": ["The learned potential PET-OMat, first guess at the structure, which DFT may not use (4 atoms): 8 s on 4 vCPUs (Intel Xeon).", "r²SCAN single point, 10 runs: from 5 s (4 atoms, 400 k-points, light settings) to 16 s (8 atoms, 250 k-points, spin-polarised, light settings) on 4 vCPUs (AMD EPYC), summing to 88 s.", "r²SCAN relaxation, 2 runs (4 atoms, 486 k-points, spin-polarised, 6 steps): 19 to 27 s each on 4 vCPUs (AMD EPYC).", "r²SCAN relaxation (4 atoms, 2,700 k-points, 4 steps): 13 s on 16 vCPUs (AMD EPYC).", "r²SCAN single point with band energies (4 atoms, 512 k-points, bands at 270 k-points): 13 s on 4 vCPUs (AMD EPYC).", "Together these used 14 vCPU-minutes."]}}